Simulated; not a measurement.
{"formula": "Hf3Pd2Al7", "space_group": "R-3m", "property": "relaxed structure and formation energy", "method": {"name": "r²SCAN", "program": "dft", "known_error": "On alloys and other crystals with few anions or none in our tests, it missed measured formation enthalpies by 0.05 eV per atom and volumes by 1.5% on average. Its competing phases and elements may have used any of our builds. Put on one zero, their energies agreed within 0.13 meV per atom in nine of ten, but about one magnetic run in fifty ended in another state."}, "notes": ["A learned potential took the relaxation's first steps, and DFT finished it. No distortion of lower symmetry was looked for, except any that an order of spins or orbitals brings, so the crystal may be unstable against one.", "The values with spin–orbit coupling rest on a further run, with no atom moved. All the others leave it out.", "The hull is built from a list of measured and predicted phases of these elements, in the same method. Most of those were relaxed by a learned potential and then loosely by DFT, which in a few left the potential's cell as it was.", "In our tests the cohesive energies of 22 transition metals missed by 0.4 eV per atom on average, and a compound carries its elements' errors in proportion.", "The states at the Fermi level are averaged over about 0.1 eV.", "A label such as Hf1 counts that element's sites, in the structure's order.", "The formation energy is relative to hcp Hf, fcc Pd (ferromagnetic in r²SCAN, unlike the real metal; the moments lower that metal by about 10 meV per Pd atom) and fcc Al.", "Our list of phases has no other structure of this formula, so none was compared."], "values": {"formation_energy_eV_per_atom": -0.645, "energy_above_hull_meV_per_atom": 32, "cohesive_energy_eV_per_atom": 5.01, "band_gap_eV": 0.0, "states_at_fermi_level_per_eV_per_atom": 0.26, "unenhanced_sommerfeld_coefficient_mJ_per_K2_per_mol_of_atoms": 0.62, "density_g_per_cm3": 7.84, "volume_Å3_per_atom": 16.55, "magnetic_order": "none", "formation_energy_with_spin_orbit_eV_per_atom": -0.643, "band_gap_with_spin_orbit_eV": 0.0, "states_at_fermi_level_with_spin_orbit_per_eV_per_atom": 0.26, "dimensions_of_bonding": 3, "is_polar": false, "nearest_neighbours_Å": {"Pd–Al": 2.56, "Al–Al": 2.58, "Hf–Al": 3.03, "Hf–Pd": 3.03}, "neighbours": {"Hf1": "6 Pd at 3.03 Å, 12 Al at 3.34 Å and 2 Hf at 3.60 Å", "Hf2": "12 Al (3 at 3.03, 6 at 3.04 and 3 at 3.08 Å) and 4 Hf (3 at 3.23 and 1 at 3.60 Å)", "Pd": "6 Al at 2.56 Å, 3 Hf at 3.03 Å and 3 Pd at 3.03 Å", "Al1": "6 Al at 2.60 Å and 6 Hf at 3.08 Å [icosahedron]", "Al2": "2 Pd at 2.56 Å, 5 Al (2 at 2.58, 1 at 2.60 and 2 at 2.68 Å) and 5 Hf (1 at 3.03, 2 at 3.04 and 2 at 3.34 Å) [icosahedron]"}, "lowest_mixture_of_other_formulas": [{"formula": "Hf6Pd7Al16", "space_group": "Fm-3m", "share_of_atoms": 0.659, "formation_energy_eV_per_atom": -0.75, "structure_is_from": "the Materials Project"}, {"formula": "HfAl2", "space_group": "P6_3/mmc", "share_of_atoms": 0.295, "formation_energy_eV_per_atom": -0.512, "structure_is_from": "the Materials Project"}, {"formula": "Hf2PdAl3", "space_group": "P6_3/mmc", "share_of_atoms": 0.045, "formation_energy_eV_per_atom": -0.683, "structure_is_from": "the Materials Project"}], "energy_above_that_mixture_meV_per_atom": 32}, "structure": {"cell": {"a": 5.255, "c": 24.907}, "sites": [["Hf", "3a", 0, 0, 0], ["Hf", "6c", 0, 0, 0.1445], ["Pd", "6c", 0, 0, 0.3343], ["Al", "3b", 0, 0, 0.5], ["Al", "18h", 0.1636, 0.8364, 0.2505]], "relaxed_in": "r²SCAN", "before_relaxation": {"source": "a calculated one from the Alexandria database", "space_group": "R-3m", "cell": {"a": 5.288, "c": 25.007}, "sites": [["Hf", "3a", 0, 0, 0], ["Hf", "6c", 0, 0, 0.1443], ["Pd", "6c", 0, 0, 0.3345], ["Al", "3b", 0, 0, 0.5], ["Al", "18h", 0.1634, 0.8366, 0.2502]]}}, "notes_on_the_results": {"notes": ["No lower state came from starting with parallel spins."]}, "run_times": {"relaxation_and_ground_state": ["The learned potential PET-MAD, first guess at the structure, which DFT may not use (12 atoms): 13 s on 4 vCPUs (AMD EPYC).", "r²SCAN single point, 5 runs (12 atoms): from 9 s (49 k-points, spin-polarised) to 18 s (196 k-points, spin-polarised, light settings) on 4 vCPUs (AMD EPYC), summing to 71 s.", "r²SCAN relaxation (12 atoms, 196 k-points, 6 steps): 10 s on 16 vCPUs (AMD EPYC).", "r²SCAN single point with band energies (12 atoms, 256 k-points, bands at 150 k-points): 10 s on 16 vCPUs (AMD EPYC).", "r²SCAN single point with density of states (12 atoms, 108 k-points, 864-point k-mesh for the density of states): 11 s on 16 vCPUs (AMD EPYC).", "r²SCAN+SOC single point with density of states (12 atoms, 108 k-points, 864-point k-mesh for the density of states): 27 s on 16 vCPUs (AMD EPYC).", "Together these used 21 vCPU-minutes."]}}